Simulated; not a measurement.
{"formula": "Y4PtAsS2", "space_group": "P2/m", "property": "electric field gradients and quadrupole couplings", "method": {"name": "r²SCAN", "program": "dft", "known_error": "In our tests on 74 crystals, 83 quadrupole couplings of various elements lay typically 10% from the measured ones, and within 25% four times in five, though small ones can be far off."}, "notes": ["The gradients are for atoms at rest. Vzz is the tensor's principal value of largest size. A coupling is the size of eQVzz/h, for the isotope's tabulated quadrupole moment Q (Stone, IAEA, INDC(NDS)-0833, 2021). A site's number counts its element's sites in the structure's order.", "Spin–orbit coupling is left out, which can move the gradients at and beside Pt. In our tests it moved some heavy elements' by next to nothing, and Bi's in Bi₂Se₃ by over half."], "caution": "Some of these results are doubtful; see the notes after them.", "structure": {"cell": {"a": 6.935, "b": 3.984, "c": 7.059, "beta": 109.17}, "sites": [["Y", "2m", 0.2473, 0, 0.7484], ["Y", "2n", 0.2433, 0.5, 0.2479], ["Pt", "1a", 0, 0, 0], ["As", "1e", 0.5, 0.5, 0], ["S", "1f", 0, 0.5, 0.5], ["S", "1g", 0.5, 0, 0.5]], "relaxed_in": "r²SCAN", "starting_structure": "a calculated one from the Alexandria database"}, "values": {"sites": {"Y1": {"Vzz_1e21_V_per_m2": -0.71, "asymmetry": 0.13}, "Y2": {"Vzz_1e21_V_per_m2": 0.53, "asymmetry": 0.84}, "Pt": {"Vzz_1e21_V_per_m2": null}, "As": {"Vzz_1e21_V_per_m2": -1.88, "asymmetry": 0.59, "Vzz_axis": "along b", "isotope": "75As", "quadrupole_coupling_size_MHz": 14.2, "highest_NQR_line_MHz": 7.48}, "S1": {"Vzz_1e21_V_per_m2": -1.67, "asymmetry": 0.37, "isotope": "33S", "quadrupole_coupling_size_MHz": 2.81, "highest_NQR_line_MHz": 1.44}, "S2": {"Vzz_1e21_V_per_m2": -1.18, "asymmetry": 0.17, "isotope": "33S", "quadrupole_coupling_size_MHz": 1.98, "highest_NQR_line_MHz": 0.993}}}, "ground_state": {"method": "r²SCAN", "program": "dft", "energy_above_hull_meV_per_atom": 71, "magnetic_order": "none"}, "notes_on_the_results": {"notes": ["In 10²¹ V/m², Vzz comes out as −23.0 (asymmetry 0.39) at Pt. That isn't given as a value, since it's what is left of large parts that cancel, on which our codes have disagreed.", "By Löwdin's projections, As's p orbital along the axis of Vzz holds 1.37 electrons, and the two across it 1.36 each on average. These counts move charge from anions to cations, so they compare only between sites with like neighbours, and to about 0.03 electron. In our tests an imbalance of under 0.2 electron followed the gradient poorly.", "At Y1, Y2, S1 and S2, a coarser mesh of k-points may change the gradient by up to a quarter, or by 0.04 × 10²¹ V/m² where it is small.", "Where the asymmetry is near 1, Vzz's sign and axis say little."]}, "run_times": {"this_property": ["r²SCAN single point with electric field gradients, 2 runs (8 atoms): 9 s (1,008 k-points) and 17 s (2,112 k-points) on 16 vCPUs (AMD EPYC).", "r²SCAN single point (8 atoms, 480 k-points): 15 s on 16 vCPUs (Intel Xeon).", "Together these used 11 vCPU-minutes."]}}